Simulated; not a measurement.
{"material": "ZrO2 with Ba on 3.12% of the cation sites and compensating vacancies on 1.56% of the O sites, as a (111) film at -1% biaxial strain", "series": ["Fluorite oxides with 1 Ba on cation sites and 1 anion vacancy, in a cell of 32 formula units, as a (111) film at -1% strain: the host changes", "ZrO2 with 1 X on cation sites and 1 anion vacancy, in a cell of 32 formula units, as a (111) film at -1% strain: the element X changes", "ZrO2 with 1 Ba on cation sites and 1 anion vacancy, in a cell of 32 formula units, as a (111) film: the strain changes"], "method": "Plane-wave PAW DFT in our DFT code, with static nuclei, in a neutral periodic cell of 32 formula units, Zr31BaO63. Structures were searched with the learned potential PET-MAD, which also proposed the steps, and relaxed on r²SCAN+rVV10's forces at the k-point (¼, ¼, ¼). Values in r²SCAN, PBEsol and LDA are each relaxed again in that functional, on its own lattice, and HSE06's are single points on the r²SCAN+rVV10 structures. Energies, gaps and charges are taken on four k-points that include Γ, after a search for lower electronic states, which also tries spin in the main method, and in the others if the gap is narrow. A gap is between the last filled and the first empty level there, a defect's included. The smooth cutoff is centred at 570 eV, or 510 eV in HSE06. The film is a bulk cell with no surfaces, whose plane is held at this strain from the same composition's stress-free polar phase (positive is tensile). It can stretch and shear out of that plane. The polar phase's long axis is a, its polar and spacer layers alternate along b, and its polar axis is c. Space groups are those of the pure oxides. The starting state was tested for a plateau by relaxing its atoms further, towards 0.001 eV/Å, and then its cell if they moved, and any fall of over 0.5 meV per formula unit was kept. The reversed states and any minimum on a route weren't tested so. The cations are in one fixed quasi-random arrangement. Coordinations are Hoppe's effective ones, with their weighted bond lengths. The dopants' and vacancies' sites aren't searched again in the reversed state, so it can differ in energy. Uniform reversal is a climbing elastic band on which the rows of anions along c are held in step, as is the ions' net shift along a and b. The atoms are otherwise free. A barrier is its top over the starting state. That top wasn't tested for a second unstable direction, so a lower way may lie beside it. The polarisation is half the charge that a reversal moves along c, by Berry phases. Those phases, and the images' and the reversed state's energies, are at (¼, ¼, ¼). The steepest slope is the field along c at which the band's own path would run downhill throughout. Nothing is relaxed in a field, so it only estimates the intrinsic coercive field. Real films switch by nuclei and moving walls, at lower fields. The free path holds no atoms, and its barrier depends on the cell's size. It was searched with PET-MAD, on which its way between the saddles rests. The other methods have only the saddle that is highest in the main one.", "known_errors": ["The checks against measurements give mean differences, for r²SCAN+rVV10 unless another method is named. Our marks were set beforehand. A value's is in brackets, and changes between compositions or stresses have to be within 50% of their size, with 80% going the right way.", "The polarisation by the tetragonal route, against spontaneous ones inferred from Y-doped HfO2 films: 12% off on 3 values (mark 20%). This met our marks.", "That polarisation, against √3 times the remanent one of (111) HfO2 films with Ce, Y or Zr: 2.1 times as large on 5 values (mark 20%); the changes are 46% off; 2 of 2 go the right way. This missed our marks. A remanent value counts only the part of a film that is polar and switches.", "The steepest slope of a uniform reversal's energy against its polarisation, on the route where it's least, against the coercive fields along c of (111) HfO2 films with Ce, Y or Zr: 7.7 times as large on 5 values (mark 50%). This missed our marks. Films switch by nuclei and moving walls.", "Barriers have no measured values. Other dopants weren't checked, nor the effects of vacancies or strain.", "VASP's r²SCAN+rVV10 differs by 4% on 22 barriers (of 74 meV per formula unit on average).", "In undoped crystals, on 24 barriers (of 106 meV per formula unit on average), the differences from the RPA are 5% for r²SCAN+rVV10, 7% for r²SCAN, 5% for PBEsol, 9% for LDA and 12% for HSE06.", "The free path is searched twice, the second time harder, and the lower sound one is kept. ", "Our DFT code warns that the Berry phases' mesh is coarse, but 2×2×4 k-points changed 15 polarisations by 0.3% at most.", "Another quasi-random arrangement of the dopants changed 48 uniform barriers by 11% on average, and 37 meV per formula unit at most."], "starting_state": {"r²SCAN+rVV10": {"a_b_c_A": [5.268, 5.043, 5.088], "angles_deg": [89.3, 89.3, 89.3], "volume_per_cation_site_A3": 33.79, "by_element": {"Ba": {"coordination": 6.9, "bond_A": 2.593, "bader_charge_e": 1.53}, "Zr": {"coordination": 6.6, "bond_A": 2.137, "bader_charge_e": 2.68}, "O": {"coordination": 3.3, "bond_A": 2.137, "bader_charge_e": -1.34}}, "mean_anion_shifts_from_fluorite_A": {"tetragonal_along_a": 0.354, "polar_along_c": 0.301, "antipolar_along_c": 0.296}, "mean_stress_in_the_plane_GPa": -3.9}, "gap_eV": {"r²SCAN+rVV10": 4.21, "HSE06": 5.28}}, "uniform_reversal": {"by the tetragonal structure": {"motion": "The threefold oxygens go back through their fluorite sites, and the same layers end polar.", "no_band_to_a_reversed_state": "In r²SCAN+rVV10 the reversed state relaxed to a structure nearer to the tetragonal phase. It ended 0.23 Å rms from the pure tetragonal phase, with 1 atom over 0.7 Å from its sites, and 13% of the way to the polar phase.", "r²SCAN+rVV10": {"tetragonal_minimum": "a distorted one, in which only 66% of the Hf and Zr that could have eight bonds keep them", "anions'_mean_travel_against_the_cations_A": 0.262, "effective_charge_of_an_anion_over_that_travel_e": -1.97, "images": {"charge_switched_uC_per_cm2": [0.0, 6.8, 13.8, 21.5, 29.5, 39.4, 48.1], "energy_meV_per_formula_unit": [0.0, 6.4, 20.8, 34.4, 39.3, 33.1, 27.6], "largest_force_left_eV_per_A": 0.03}}, "top": {"r²SCAN+rVV10": {"a_b_c_A": [5.248, 5.079, 5.105], "angles_deg": [88.7, 89.4, 89.2], "volume_per_cation_site_A3": 34.0, "by_element": {"Ba": {"coordination": 7.1, "bond_A": 2.573, "bader_charge_e": 1.53}, "Zr": {"coordination": 6.3, "bond_A": 2.132, "bader_charge_e": 2.69}, "O": {"coordination": 3.2, "bond_A": 2.134, "bader_charge_e": -1.35}}, "mean_anion_shifts_from_fluorite_A": {"tetragonal_along_a": 0.299, "polar_along_c": 0.135, "antipolar_along_c": 0.107}, "mean_stress_in_the_plane_GPa": -3.4}, "gap_eV": {"r²SCAN+rVV10": 4.35, "HSE06": 5.45}}}, "with the layers changing roles": {"motion": "The spacer layers turn polar as the polar ones turn into spacers. Halfway is the Pbcn structure, or the tetragonal one where the antipolar shift vanishes.", "barrier_meV_per_formula_unit": {"r²SCAN+rVV10": 53.8, "r²SCAN": 49.1, "PBEsol": 49.2, "LDA": 50.3, "HSE06": 46.0}, "polarisation_uC_per_cm2": {"r²SCAN+rVV10": 50.4, "r²SCAN": 48.1, "PBEsol": 50.6, "LDA": 52.6}, "steepest_slope_as_a_field_there_and_back_MV_per_cm": {"r²SCAN+rVV10": [9.3, 5.4], "r²SCAN": [8.7, 5.1], "PBEsol": [8.8, 5.0], "LDA": [8.7, 4.6]}, "reversed_state's_energy_meV_per_formula_unit": {"r²SCAN+rVV10": 36.6, "r²SCAN": 32.7, "PBEsol": 33.4, "LDA": 37.8}, "antipolar_shift_near_halfway_A": {"r²SCAN+rVV10": 0.04, "r²SCAN": 0.04, "PBEsol": 0.04, "LDA": 0.04}, "r²SCAN+rVV10": {"polarisation_normal_to_the_film_uC_per_cm2": 29.7, "anions'_mean_travel_against_the_cations_A": 0.549, "effective_charge_of_an_anion_over_that_travel_e": -1.97, "images": {"charge_switched_uC_per_cm2": [0.0, 8.4, 16.4, 24.3, 31.8, 38.8, 48.4, 59.3, 68.2, 78.2, 85.1, 92.9, 100.8], "energy_meV_per_formula_unit": [0.0, 8.1, 23.5, 36.0, 41.9, 41.9, 37.7, 38.1, 47.4, 53.8, 50.5, 42.1, 36.6], "largest_force_left_eV_per_A": 0.06}}, "top": {"r²SCAN+rVV10": {"a_b_c_A": [5.265, 5.084, 5.111], "angles_deg": [88.6, 89.1, 88.9], "volume_per_cation_site_A3": 34.18, "by_element": {"Ba": {"coordination": 6.8, "bond_A": 2.55, "bader_charge_e": 1.54}, "Zr": {"coordination": 6.3, "bond_A": 2.128, "bader_charge_e": 2.69}, "O": {"coordination": 3.2, "bond_A": 2.13, "bader_charge_e": -1.35}}, "mean_anion_shifts_from_fluorite_A": {"tetragonal_along_a": 0.311, "polar_along_c": -0.116, "antipolar_along_c": 0.135}, "mean_stress_in_the_plane_GPa": -3.3}, "gap_eV": {"r²SCAN+rVV10": 4.26, "HSE06": 5.35}}}, "across the cation planes": {"motion": "The threefold oxygens go on through a plane of cations, by the Pbcm structure. That moves charge the opposite way to the other two routes.", "barrier_meV_per_formula_unit": {"r²SCAN+rVV10": 119.1, "r²SCAN": 130.1, "PBEsol": 123.2, "LDA": 120.8, "HSE06": 148.2}, "polarisation_uC_per_cm2": {"r²SCAN+rVV10": 61.8, "r²SCAN": 63.4, "PBEsol": 62.2, "LDA": 62.0}, "steepest_slope_as_a_field_there_and_back_MV_per_cm": {"r²SCAN+rVV10": [14.7, 14.2], "r²SCAN": [15.5, 14.9], "PBEsol": [15.7, 14.9], "LDA": [16.7, 15.5]}, "reversed_state's_energy_meV_per_formula_unit": {"r²SCAN+rVV10": -2.5, "r²SCAN": -2.2, "PBEsol": -2.3, "LDA": -2.6}, "r²SCAN+rVV10": {"polarisation_normal_to_the_film_uC_per_cm2": 36.4, "anions'_mean_travel_against_the_cations_A": 0.652, "effective_charge_of_an_anion_over_that_travel_e": -2.03, "images": {"charge_switched_uC_per_cm2": [0.0, 8.0, 18.4, 30.8, 45.1, 60.9, 77.0, 91.9, 105.0, 115.7, 123.6], "energy_meV_per_formula_unit": [0.0, 7.4, 32.6, 70.8, 104.9, 118.8, 104.8, 69.4, 30.5, 4.9, -2.5], "largest_force_left_eV_per_A": 0.07}}, "top": {"r²SCAN+rVV10": {"a_b_c_A": [5.297, 4.994, 5.032], "angles_deg": [90.5, 89.6, 89.5], "volume_per_cation_site_A3": 33.28, "by_element": {"Ba": {"coordination": 7.1, "bond_A": 2.618, "bader_charge_e": 1.52}, "Zr": {"coordination": 6.0, "bond_A": 2.121, "bader_charge_e": 2.67}, "O": {"coordination": 3.0, "bond_A": 2.11, "bader_charge_e": -1.34}}, "mean_anion_shifts_from_fluorite_A": {"tetragonal_along_a": 0.362, "polar_along_c": 0.615, "antipolar_along_c": 0.614}, "mean_stress_in_the_plane_GPa": -2.1}, "gap_eV": {"r²SCAN+rVV10": 3.96, "HSE06": 5.0}}}}, "easiest_uniform_route": {"r²SCAN+rVV10": "with the layers changing roles", "r²SCAN": "with the layers changing roles", "PBEsol": "with the layers changing roles", "LDA": "with the layers changing roles", "HSE06": "with the layers changing roles"}, "lowest_free_path_found": {"search": "PET-MAD relaxed 8 paths, towards 2 reversed states. The one that was kept, by its r²SCAN+rVV10 top, began as the route across the cation planes, taken by single rows of oxygen. It has 7 high summits in PET-MAD, of which r²SCAN+rVV10 refined 1.", "barrier_meV_per_formula_unit": {"r²SCAN+rVV10": 33.7, "r²SCAN": 34.4, "PBEsol": 31.8, "LDA": 34.8, "HSE06": 37.5}, "PET-MAD": {"deepest_well_on_the_way_under_both_polar_states_meV_per_formula_unit": 15}, "r²SCAN+rVV10": {"barrier_eV_per_cell": 1.08, "barrier_over_the_lowest_uniform_one": 0.63, "rows_of_oxygen_at_the_top": {"under a fifth of the way": 4, "on their way": 4, "over four fifths of the way": 0}}, "top": {"r²SCAN+rVV10": {"a_b_c_A": [5.245, 5.056, 5.144], "angles_deg": [88.6, 89.0, 89.5], "volume_per_cation_site_A3": 34.08, "by_element": {"Ba": {"coordination": 7.0, "bond_A": 2.603, "bader_charge_e": 1.53}, "Zr": {"coordination": 6.5, "bond_A": 2.138, "bader_charge_e": 2.68}, "O": {"coordination": 3.3, "bond_A": 2.136, "bader_charge_e": -1.34}}, "mean_anion_shifts_from_fluorite_A": {"tetragonal_along_a": 0.329, "polar_along_c": 0.535, "antipolar_along_c": 0.54}, "mean_stress_in_the_plane_GPa": -1.0}, "gap_eV": {"r²SCAN+rVV10": 4.2, "HSE06": 5.27}}}, "changes": {"from": "ZrO2 with Ba on 3.12% of the cation sites and compensating vacancies on 1.56% of the O sites, as a (111) film at 0% biaxial strain", "the barrier to uniform reversal with the layers changing roles, in meV per formula unit": {"r²SCAN+rVV10": -0.6, "r²SCAN": -1.8, "PBEsol": -1.8, "LDA": -1.0, "HSE06": -3.3, "methods_agree_on_the_sign": "too close to tell"}, "the barrier to uniform reversal across the cation planes, in meV per formula unit": {"r²SCAN+rVV10": -7.2, "r²SCAN": -6.8, "PBEsol": -6.5, "LDA": -8.0, "HSE06": -7.0, "methods_agree_on_the_sign": "yes"}, "the barrier on the lowest free path found, in meV per formula unit": {"r²SCAN+rVV10": -12.3, "r²SCAN": -12.0, "PBEsol": -11.5, "LDA": -12.2, "HSE06": -12.4, "methods_agree_on_the_sign": "yes"}, "the polarisation that reverses across the cation planes, in μC/cm²": {"r²SCAN+rVV10": -1.6, "r²SCAN": -1.4, "PBEsol": -1.3, "LDA": -1.2, "methods_agree_on_the_sign": "yes"}}, "r²SCAN+rVV10_structure_at_the_top_with_the_layers_changing_roles": {"cell_A": [[10.528, 0.143, 0.104], [0.051, 10.167, 0.104], [0.051, 0.143, 10.222]], "fractional_positions": {"Ba": "0.9834 0.9788 0.9999", "Zr": "0.0096 0.9987 0.5333; 0.9842 0.2499 0.2718; 0.9902 0.2659 0.7824; 0.0130 0.5000 0.0366; 0.0075 0.4888 0.5226; 0.9857 0.7611 0.2834; 0.0163 0.7292 0.7543; 0.2326 0.9944 0.2754; 0.2509 0.0049 0.7719; 0.2608 0.2515 0.0325; 0.2574 0.2553 0.5247; 0.2407 0.4979 0.2789; 0.2499 0.4958 0.7862; 0.2652 0.7579 0.0340; 0.2580 0.7586 0.5278; 0.5142 0.0022 0.0237; 0.5039 0.9933 0.5271; 0.4864 0.2524 0.2739; 0.4899 0.2537 0.7707; 0.5067 0.5009 0.0259; 0.5028 0.4916 0.5263; 0.4890 0.7565 0.2783; 0.4949 0.7433 0.7652; 0.7374 0.0022 0.2817; 0.7450 0.0240 0.7628; 0.7555 0.2640 0.0355; 0.7604 0.2659 0.5326; 0.7387 0.4994 0.2873; 0.7520 0.5163 0.7855; 0.7506 0.7452 0.0387; 0.7614 0.7650 0.5377", "O": "0.1632 0.1163 0.1321; 0.0738 0.1062 0.3738; 0.1704 0.0995 0.6063; 0.1015 0.1204 0.8454; 0.1049 0.3674 0.1560; 0.1428 0.3691 0.4028; 0.1080 0.3654 0.6487; 0.1498 0.3662 0.9030; 0.1720 0.6027 0.1232; 0.0817 0.6107 0.3800; 0.1549 0.6176 0.6407; 0.0993 0.6074 0.8843; 0.1190 0.8489 0.1626; 0.1381 0.8676 0.4067; 0.1141 0.8678 0.6490; 0.1703 0.8581 0.8871; 0.4191 0.1479 0.1208; 0.3264 0.1465 0.3684; 0.4075 0.1358 0.6313; 0.3447 0.1365 0.8822; 0.3547 0.3876 0.1505; 0.3934 0.3846 0.4019; 0.3543 0.3811 0.6508; 0.4021 0.3826 0.8997; 0.4164 0.6452 0.1317; 0.3295 0.6437 0.3782; 0.4047 0.6327 0.6302; 0.3529 0.6318 0.8841; 0.3580 0.8941 0.1478; 0.3895 0.8854 0.4019; 0.3631 0.8780 0.6486; 0.4270 0.8786 0.8971; 0.6618 0.1114 0.1283; 0.5735 0.1024 0.3724; 0.6501 0.1250 0.6201; 0.5934 0.1241 0.8762; 0.6029 0.3662 0.1506; 0.6405 0.3651 0.4036; 0.6076 0.3770 0.6549; 0.6524 0.3919 0.9053; 0.6582 0.6054 0.1373; 0.5785 0.6080 0.3809; 0.6543 0.6274 0.6411; 0.6067 0.6405 0.8968; 0.6001 0.8624 0.1454; 0.6410 0.8638 0.4040; 0.6141 0.8798 0.6582; 0.7123 0.9039 0.9172; 0.8988 0.1560 0.1333; 0.8231 0.1469 0.3809; 0.9068 0.1433 0.6319; 0.8365 0.1601 0.8731; 0.8521 0.3974 0.1530; 0.8924 0.3847 0.4036; 0.8559 0.3929 0.6547; 0.9003 0.4033 0.9030; 0.9172 0.6473 0.1283; 0.8270 0.6450 0.3842; 0.9093 0.6368 0.6244; 0.8534 0.6697 0.8750; 0.8403 0.8704 0.1705; 0.8903 0.8890 0.4137; 0.8691 0.8851 0.6721"}}, "run_times": ["tighter r²SCAN+rVV10 relaxations of the phases in our DFT code, 5 runs (95 atoms): 66 to 124 s each on 8 vCPUs (Intel Xeon).", "one route's r²SCAN+rVV10 relaxations and elastic bands in our DFT code, with starts and steps from PET-MAD, 3 runs (95 atoms): 1,010 to 1,702 s each on 8 vCPUs (Intel Xeon).", "a search for paths with PET-MAD, and its r²SCAN+rVV10 saddles in our DFT code, 2 runs (95 atoms): 813 to 1,146 s each on 16 vCPUs (AMD EPYC, Intel Xeon).", "r²SCAN+rVV10 single points in our DFT code, with a search for lower electronic states and Bader charges (95 atoms): 3,733 s on 8 vCPUs (Intel Xeon).", "the phases, bands and saddle relaxed again in r²SCAN, in our DFT code, with steps from PET-MAD (95 atoms): 1,338 s on 8 vCPUs (Intel Xeon).", "tighter r²SCAN relaxations of the phases in our DFT code (95 atoms): 359 s on 8 vCPUs (Intel Xeon).", "r²SCAN single points in our DFT code, with a search for lower electronic states (95 atoms): 830 s on 8 vCPUs (Intel Xeon).", "the phases, bands and saddle relaxed again in PBEsol, in our DFT code, with steps from PET-MAD (95 atoms): 773 s on 8 vCPUs (Intel Xeon).", "tighter PBEsol relaxations of the phases in our DFT code (95 atoms): 325 s on 8 vCPUs (Intel Xeon).", "PBEsol single points in our DFT code, with a search for lower electronic states (95 atoms): 115 s on 8 vCPUs (Intel Xeon).", "the phases, bands and saddle relaxed again in LDA, in our DFT code, with steps from PET-MAD (95 atoms): 1,092 s on 8 vCPUs (Intel Xeon).", "tighter LDA relaxations of the phases in our DFT code (95 atoms): 164 s on 8 vCPUs (Intel Xeon).", "LDA single points in our DFT code, with a search for lower electronic states (95 atoms): 392 s on 8 vCPUs (Intel Xeon).", "HSE06 single points in our DFT code, with a search for lower electronic states (95 atoms): 4,686 s on 16 vCPUs (Intel Xeon).", "r²SCAN+rVV10 single points in our DFT code, with a search for lower electronic states and Berry phases (95 atoms): 3,980 s on 8 vCPUs (Intel Xeon).", "r²SCAN single points in our DFT code, with a search for lower electronic states and Berry phases (95 atoms): 1,986 s on 8 vCPUs (Intel Xeon).", "PBEsol single points in our DFT code, with a search for lower electronic states and Berry phases (95 atoms): 419 s on 8 vCPUs (Intel Xeon).", "LDA single points in our DFT code, with a search for lower electronic states and Berry phases (95 atoms): 320 s on 8 vCPUs (Intel Xeon)."]}